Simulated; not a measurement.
{"formula": "Sc3HfSb4", "space_group": "Cmmm", "property": "plasma frequency and Fermi velocity", "method": {"name": "r²SCAN+rVV10", "program": "The DFT code and BoltzTraP2 26.3.1", "known_error": "In our tests on 28 metals, its plasma frequencies missed the measured ones by 13% in the median and were mostly too high, most of all in the magnets Fe and FeSn, at 1.7 and 2.6 times the measured."}, "notes": ["BoltzTraP2 interpolated the bands from 432 irreducible k-points. The sums over the Fermi surface are at 300 K, without spin–orbit coupling. The plasma frequency is Drude's, unscreened. All electrons are taken to have one mean free path λ, which isn't calculated. Correlations that make electrons heavier are left out."], "values": {"plasma_frequency_eV": 3.77, "rms_fermi_velocity_1e5_m_per_s": 6.9, "resistivity_times_mean_free_path_1e-16_ohm_m2": 24.0, "lowest_plasma_frequency_eV": 3.72, "highest_plasma_frequency_eV": 3.84, "resistivity_times_mean_free_path_along_best_axis_1e-16_ohm_m2": 23.4, "resistivity_times_mean_free_path_along_worst_axis_1e-16_ohm_m2": 24.4}, "structure": {"cell": {"a": 8.258, "b": 11.655, "c": 4.117}, "sites": [["Sc", "2a", 0, 0, 0], ["Sc", "4f", 0.25, 0.25, 0.5], ["Hf", "2b", 0.5, 0, 0], ["Sb", "4h", 0.2516, 0, 0.5], ["Sb", "4i", 0, 0.2509, 0]], "relaxed_in": "r²SCAN+rVV10", "starting_structure": "a calculated one from the Alexandria database"}, "ground_state": {"method": "r²SCAN+rVV10", "program": "dft", "energy_above_hull_meV_per_atom": 24, "magnetic_order": "none"}, "notes_on_the_results": {"notes": ["The plasma frequency is 3.84 eV along c, 3.76 along b and 3.72 along a, with a root mean square of 3.77. On their own k-mesh, these sums have 0.28 states per eV and atom at the Fermi level.", "The resistivity times λ is 23.4 × 10⁻¹⁶ Ω m² along c, 24.3 along b and 24.4 along a, with a harmonic mean of 24.0."]}, "run_times": {"this_property": ["r²SCAN+rVV10 single point with band energies, 5 runs (8 atoms, 240 k-points): from 11 s (bands at 185 k-points) to 17 s (bands at 432 k-points) on 16 vCPUs (AMD EPYC), summing to 72 s.", "BoltzTraP2, band interpolation and Boltzmann transport, 3 runs (8 atoms): from 4 s (4 bands, 74 irreducible k-points) to 5 s (5 bands, 432 irreducible k-points) on 4 vCPUs (AMD EPYC), summing to 13 s.", "Together these used 20 vCPU-minutes."]}}